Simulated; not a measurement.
{"property": "binding energies and charge levels of a defect pair", "host": "monoclinic HfO₂", "formula": "HfO2", "space_group": "P2_1/c", "defect": "C on a site of O next to Ca on a site of Hf", "symbol": "C_O–Ca_Hf", "method": "The defects' values and the gaps are calculated by DFT, and not measured. The main ones are the hybrid HSE06's, with PBE0's and r²SCAN's beside them where those were obtained. The program is the DFT code, a plane-wave PAW code, at 420 eV, with one mean-value k-point in each supercell. In every functional the cell is held at r²SCAN's lattice, and the host's sites and the distances between them are r²SCAN's. At each charge r²SCAN relaxed many starts in the small cell (sites, bonds made or broken, spins and random moves), and the best of those in the main cell. HSE06 then relaxed the best few at the charges that might be stable, with further starts where a carrier might settle on one atom. PBE0, whose gap is wider, relaxed HSE06's lowest states again. Charged cells have Kumagai and Oba's correction (Phys. Rev. B 89, 195205), by our own code, with the static permittivity. Band edges are the perfect crystal's in the same functional, a hybrid's from a coarse mesh plus r²SCAN's change to a fine one, and they aren't shifted to the measured gap. As a check of the size, r²SCAN's lowest structures were relaxed again in the large cell. There is no spin–orbit coupling, dispersion term or vibrational energy. Each run's spin is collinear and fixed. Open shells with no net spin were tried only on dangling bonds in a covalent crystal, or where some moments had turned over by themselves. Holes on separate anions were mostly tried only with parallel spins, so their net spin is undecided.", "known_error": "Against 60 measured levels of pairs, most of them in Si and none a deep one in an oxide, this method's HSE06 missed by 0.09 eV on average and by at most 0.42, so close levels or spins may be in the wrong order, and 14 of the 60 came out metastable or at or beyond a band's edge. Against 18 measured binding energies HSE06 missed by 0.21 eV on average and by at most 0.74, nearly always binding too strongly. Other functionals' values weren't checked against measurements. Levels in wide-gap oxides and nitrides are probably less sure, since they move with the share of exact exchange. The large cell moved about 95% of r²SCAN's levels and bindings by 0.09 eV or less, though it tends to move a layered host's further. Searching 61 defects again, with three times the random moves, found a lower state in HSE06 for 5 of them, by 0.2 to 0.5 eV, and at 7 of 183 stable charges.", "definitions": "The two parts are nearest neighbours of their kinds of site, and an interstitial lies beside its partner or on an atom beside it. A binding energy is the separate parts' energy less the pair's, so it's positive where they attract. At a fixed charge the parts share it in the cheapest way that their counted states allow, which may leave a hole (h⁺) or an electron (e⁻) to the crystal. At a given Fermi level each has its own stable charge, and electrons come and go at that level. A neutral defect is the lowest of its neutral state and its charged ones with their carriers given to the crystal, at the band's edge or self-trapped. Each charge has the lowest sites, shape and spin that were found for it, so a level may join states on unlike sites. Levels are thermodynamic. Stable charges, structures and unlabelled values are HSE06's. A level at or just beyond an edge is of a localised state, and may lie inside the real gap, above all where HSE06's is too narrow. Another functional's values are for the same charges, from its own valence band, and may lie outside its own gap. They're left out where no such state was obtained in it, or its lowest isn't counted. A state isn't counted if a carrier has over 30% of its weight spread on the far half of the atoms, so shallow, hydrogen-like levels are missing, and such a donor or acceptor shows as charged across the gap. Nor is one in which the host breaks down at an extreme charge, by joining its anions with more holes than the parts bring or by further atoms leaving their sites, though most that have a milder charge's shape do count, as do most pairs with v_O at +2. Such states weren't searched in full. A state's energy is its cell's less the perfect cell's, with its electrons exchanged at the valence band's top and no reservoir for its atoms. Its nearest atoms are in Å from its middle. An atom's moment is the spin in its share of the cell, which can be a neighbour's dangling bond's. A small v is a vacancy.", "notes_with_values_in_HSE06_unless_they_name_another_method": ["Some of these results are doubtful; see the notes after them."], "band_gap_eV": {"HSE06": 5.69, "PBE0": 6.45, "r2SCAN": 4.59}, "binding_energies": {"at_fixed_charge": [{"reaction": "C_O(+6) + Ca_Hf(-2) → C_O–Ca_Hf(+4)", "binding_eV": {"HSE06": 3.41, "PBE0": 3.42, "r2SCAN": 3.33, "r2SCAN_in_the_large_cell": 3.33}}, {"reaction": "C_O(+4) + Ca_Hf(-2) → C_O–Ca_Hf(+2)", "binding_eV": {"HSE06": 2.56, "PBE0": 2.58, "r2SCAN": 2.57, "r2SCAN_in_the_large_cell": 2.58}}, {"reaction": "C_O(+3) + Ca_Hf(-2) → C_O–Ca_Hf(+1)", "binding_eV": {"HSE06": 2.16, "PBE0": 2.17, "r2SCAN": 2.1, "r2SCAN_in_the_large_cell": 2.12}}, {"reaction": "C_O(+2) + Ca_Hf(-2) → C_O–Ca_Hf(0)", "binding_eV": {"HSE06": 1.68, "PBE0": 1.69, "r2SCAN": 1.66, "r2SCAN_in_the_large_cell": 1.67}}, {"reaction": "C_O(+1) + Ca_Hf(-2) → C_O–Ca_Hf(-1)", "binding_eV": {"HSE06": 1.02, "PBE0": 1.02, "r2SCAN": 0.99, "r2SCAN_in_the_large_cell": 0.98}}, {"reaction": "C_O(-1) + Ca_Hf(-2) → C_O–Ca_Hf(-3)", "binding_eV": {"HSE06": -0.54, "PBE0": -0.54, "r2SCAN": -0.53, "r2SCAN_in_the_large_cell": -0.54}}, {"reaction": "C_O(-2) + Ca_Hf(-2) → C_O–Ca_Hf(-4)", "binding_eV": {"HSE06": -1.66, "PBE0": -1.66, "r2SCAN": -1.6, "r2SCAN_in_the_large_cell": -1.64}}], "by_fermi_level_in_HSE06": [{"fermi_level": "the host's own trapped hole's", "reaction": "C_O(+6) + Ca_Hf(0) + 2 e⁻ → C_O–Ca_Hf(+4)", "doubt": "Undecided, since in HSE06 it would move by -1.1 eV with the rearranged states that aren't counted.", "binding_eV": {"HSE06": 1.18}}, {"fermi_level": "mid-gap", "reaction": "C_O(+3) + Ca_Hf(-2) → C_O–Ca_Hf(+2) + e⁻", "binding_eV": {"HSE06": 2.34}}, {"fermi_level": "the conduction band's bottom", "reaction": "C_O(-2) + Ca_Hf(-2) → C_O–Ca_Hf(-4)", "binding_eV": {"HSE06": -1.66}}], "between_neutral_defects_in_HSE06": {"binding_eV": {"HSE06": 5.11}, "with_their_carriers_in_the_crystal": []}, "further_apart_in_r2SCAN": {"charge": -4, "about": "Some pairings beyond nearest neighbours, on the nearest pair's kinds of site, each relaxed once at its spin, with no search. A negative energy means that it's bound more strongly.", "pairings": [{"sites_apart_Å": 3.84, "energy_above_the_nearest_pair_eV": {"r2SCAN": -0.93}}, {"sites_apart_Å": 4.02, "energy_above_the_nearest_pair_eV": {"r2SCAN": -0.84}}, {"sites_apart_Å": 4.24, "energy_above_the_nearest_pair_eV": {"r2SCAN": -0.85}}, {"sites_apart_Å": 4.36, "energy_above_the_nearest_pair_eV": {"r2SCAN": -0.93}}, {"sites_apart_Å": 4.45, "energy_above_the_nearest_pair_eV": {"r2SCAN": -0.84}}, {"sites_apart_Å": 4.49, "energy_above_the_nearest_pair_eV": {"r2SCAN": -0.63}}, {"sites_apart_Å": 4.6, "energy_above_the_nearest_pair_eV": {"r2SCAN": -0.86}}, {"sites_apart_Å": 4.92, "energy_above_the_nearest_pair_eV": {"r2SCAN": -1.01}}]}}, "stable_charges_in_HSE06": [4, 2, 1, 0, -1, -3, -4], "charge_transition_levels": [{"transition": "(+4/+2)", "above_valence_band_eV": {"HSE06": 2.49, "PBE0": 2.86, "r2SCAN": 1.64, "r2SCAN_in_the_large_cell": 1.64}, "below_conduction_band_in_HSE06_eV": 3.2}, {"transition": "(+2/+1)", "above_valence_band_eV": {"HSE06": 3.02, "PBE0": 3.41, "r2SCAN": 2.21, "r2SCAN_in_the_large_cell": 2.23}, "below_conduction_band_in_HSE06_eV": 2.67}, {"transition": "(+1/0)", "above_valence_band_eV": {"HSE06": 3.43, "PBE0": 3.81, "r2SCAN": 2.56, "r2SCAN_in_the_large_cell": 2.55}, "below_conduction_band_in_HSE06_eV": 2.26}, {"transition": "(0/-1)", "above_valence_band_eV": {"HSE06": 3.45, "PBE0": 3.84, "r2SCAN": 2.67, "r2SCAN_in_the_large_cell": 2.68}, "below_conduction_band_in_HSE06_eV": 2.24}, {"transition": "(-1/-3)", "above_valence_band_eV": {"HSE06": 3.75, "PBE0": 4.14, "r2SCAN": 2.91, "r2SCAN_in_the_large_cell": 2.92}, "below_conduction_band_in_HSE06_eV": 1.94}, {"transition": "(-3/-4)", "above_valence_band_eV": {"HSE06": 4.08, "PBE0": 4.48, "r2SCAN": 3.33, "r2SCAN_in_the_large_cell": 3.38}, "below_conduction_band_in_HSE06_eV": 1.6}], "levels_of_metastable_charges_between": [{"transition": "(+4/+3)", "above_valence_band_eV": {"HSE06": 3.11, "r2SCAN": 2.29}, "below_conduction_band_in_HSE06_eV": 2.58}, {"transition": "(+3/+2)", "above_valence_band_eV": {"HSE06": 1.86, "r2SCAN": 0.98}, "below_conduction_band_in_HSE06_eV": 3.83}, {"transition": "(-1/-2)", "above_valence_band_eV": {"HSE06": 3.77, "PBE0": 4.16, "r2SCAN": 3.01, "r2SCAN_in_the_large_cell": 3.01}, "below_conduction_band_in_HSE06_eV": 1.92}, {"transition": "(-2/-3)", "above_valence_band_eV": {"HSE06": 3.73, "PBE0": 4.12, "r2SCAN": 2.8, "r2SCAN_in_the_large_cell": 2.83}, "below_conduction_band_in_HSE06_eV": 1.95}], "parts_alone": {"C_O": {"stable_charges_in_HSE06": [6, 4, 3, 1, -2], "charge_transition_levels": [{"transition": "(+6/+4)", "above_valence_band_eV": {"HSE06": 2.06, "PBE0": 2.44, "r2SCAN": 1.26, "r2SCAN_in_the_large_cell": 1.26}, "below_conduction_band_in_HSE06_eV": 3.62}, {"transition": "(+4/+3)", "above_valence_band_eV": {"HSE06": 2.62, "PBE0": 3.0, "r2SCAN": 1.74, "r2SCAN_in_the_large_cell": 1.76}, "below_conduction_band_in_HSE06_eV": 3.07}, {"transition": "(+3/+1)", "above_valence_band_eV": {"HSE06": 2.87, "PBE0": 3.25, "r2SCAN": 2.06, "r2SCAN_in_the_large_cell": 2.05}, "below_conduction_band_in_HSE06_eV": 2.82}, {"transition": "(+1/-2)", "above_valence_band_eV": {"HSE06": 2.97, "PBE0": 3.36, "r2SCAN": 2.19, "r2SCAN_in_the_large_cell": 2.2}, "below_conduction_band_in_HSE06_eV": 2.72}], "levels_of_metastable_charges_between": [{"transition": "(+6/+5)", "above_valence_band_eV": {"HSE06": 2.76, "r2SCAN": 1.94}, "below_conduction_band_in_HSE06_eV": 2.93}, {"transition": "(+5/+4)", "above_valence_band_eV": {"HSE06": 1.36, "r2SCAN": 0.58}, "below_conduction_band_in_HSE06_eV": 4.32}, {"transition": "(+3/+2)", "above_valence_band_eV": {"HSE06": 2.95, "PBE0": 3.33, "r2SCAN": 2.12, "r2SCAN_in_the_large_cell": 2.11}, "below_conduction_band_in_HSE06_eV": 2.74}, {"transition": "(+2/+1)", "above_valence_band_eV": {"HSE06": 2.79, "PBE0": 3.17, "r2SCAN": 1.99, "r2SCAN_in_the_large_cell": 1.99}, "below_conduction_band_in_HSE06_eV": 2.9}, {"transition": "(+1/0)", "above_valence_band_eV": {"HSE06": 3.08, "PBE0": 3.48, "r2SCAN": 2.31, "r2SCAN_in_the_large_cell": 2.32}, "below_conduction_band_in_HSE06_eV": 2.61}, {"transition": "(0/-1)", "above_valence_band_eV": {"HSE06": 2.87, "PBE0": 3.24, "r2SCAN": 1.99, "r2SCAN_in_the_large_cell": 2.0}, "below_conduction_band_in_HSE06_eV": 2.82}, {"transition": "(-1/-2)", "above_valence_band_eV": {"HSE06": 2.96, "PBE0": 3.36, "r2SCAN": 2.26, "r2SCAN_in_the_large_cell": 2.28}, "below_conduction_band_in_HSE06_eV": 2.73}]}, "Ca_Hf": {"stable_charges_in_HSE06": [0, -2], "charge_transition_levels": [{"transition": "(0/-2)", "above_valence_band_eV": {"HSE06": 1.22, "PBE0": 1.6, "r2SCAN": 0.4, "r2SCAN_in_the_large_cell": 0.41}, "below_conduction_band_in_HSE06_eV": 4.47}], "levels_of_metastable_charges_between": [{"transition": "(0/-1)", "above_valence_band_eV": {"HSE06": 1.55, "PBE0": 1.93, "r2SCAN": 0.52, "r2SCAN_in_the_large_cell": 0.55}, "below_conduction_band_in_HSE06_eV": 4.13}, {"transition": "(-1/-2)", "above_valence_band_eV": {"HSE06": 0.89, "PBE0": 1.27, "r2SCAN": 0.27, "r2SCAN_in_the_large_cell": 0.26}, "below_conduction_band_in_HSE06_eV": 4.8}]}}, "states": [{"method": "HSE06", "charge": 4, "stable_for_fermi_levels_eV": [0.0, 2.49], "net_spin_μB": 0, "structure": "One O lies between the sites, with 1 C at 1.27 Å, 5 O at 2.18 to 2.80 Å and 2 Hf at 2.36 to 2.42 Å. One C lies between the sites, with 3 O at 1.26 to 1.29 Å, 2 Hf at 2.53 to 2.71 Å and 1 Ca at 2.73 Å. One Ca lies on a 7-fold site of Hf, with 6 O at 2.18 to 2.35 Å and 1 C at 2.73 Å. A 3-fold site of O is empty, 1.88 Å from the O, 2.44 Å from the C and 2.20 Å from the Ca. A 3-fold site of O is empty, 1.23 Å from the O, 2.28 Å from the C and 3.89 Å from the Ca. The two empty sites are 2.79 Å apart.", "energy_eV": {"HSE06": 14217.413}, "of_which_Kumagai_Oba_correction_eV": 1.003, "nearest_atoms": ["O 0.52 -0.21 -0.52", "C 0.23 1.00 -0.73", "Ca -1.70 0.68 1.17", "O -0.02 1.84 0.19", "O 0.18 1.40 -1.95", "O 2.24 -0.69 2.12", "O -2.70 -0.87 2.34", "O -3.19 1.97 2.18", "O -0.63 1.49 2.94", "O -2.22 -0.79 -0.42", "Hf 1.57 -2.00 0.61", "Hf -1.24 -2.28 -1.56", "Hf 1.02 0.49 3.39", "Hf 2.24 0.35 -2.11", "O -2.57 1.93 -0.63", "O -0.26 -2.67 0.30", "O 2.98 -0.78 -0.47", "O 1.08 -0.42 -3.59", "O 2.57 1.80 -0.59", "O 0.19 -3.60 -2.25", "O -0.17 -1.10 3.87", "Hf -1.18 3.16 -1.58", "O -1.64 -0.76 -2.94", "O 2.51 -3.36 -0.57", "O 2.07 1.94 2.05"], "next_state_found": {"method": "HSE06", "higher_by_eV": {"HSE06": 0.36}, "net_spin_μB": 0, "structure": "One Ca lies between the sites, with 6 O at 2.10 to 2.88 Å and 1 C at 2.77 Å. One C lies between the sites, with 3 O at 1.26 to 1.30 Å, 2 Hf at 2.63 to 2.66 Å and 1 Ca at 2.77 Å. A 7-fold site of Hf is empty, 1.36 Å from the Ca and 1.45 Å from the C. A 3-fold site of O is empty, 1.79 Å from the Ca and 3.00 Å from the C. The two empty sites are 2.04 Å apart. Those two atoms are 2.77 Å apart."}}, {"method": "HSE06", "charge": 3, "stable_for_fermi_levels_eV": null, "net_spin_μB": 1, "structure": "One C lies between the sites, with 3 O at 1.34 to 1.37 Å, 2 Hf at 2.57 Å and 1 Ca at 2.59 Å. One Ca lies on a 7-fold site of Hf, with 6 O at 2.22 to 2.34 Å and 1 C at 2.59 Å. A 3-fold site of O is empty, 2.54 Å from the C and 2.19 Å from the Ca. Those two atoms are 2.59 Å apart. Of the host's other atoms, these have drawn apart: Hf–O from 2.05 to 2.67 Å. Its largest moments, in μB, are 0.57 on C, 0.10 on O, 0.10 on O and 0.10 on O.", "energy_eV": {"HSE06": 14220.525}, "of_which_Kumagai_Oba_correction_eV": 0.415}, {"method": "HSE06", "charge": 2, "stable_for_fermi_levels_eV": [2.49, 3.02], "net_spin_μB": 0, "structure": "One C lies between the sites, with 2 O at 1.28 to 1.32 Å, 3 Hf at 2.45 to 2.78 Å and 1 Ca at 2.52 Å. One Ca lies on a 7-fold site of Hf, with 6 O at 2.19 to 2.34 Å and 1 C at 2.52 Å. A 3-fold site of O is empty, 1.20 Å from the C and 2.28 Å from the Ca. Those two atoms are 2.52 Å apart. Of the host's other atoms, these have drawn apart: Hf–O from 2.14 to 3.10 Å.", "energy_eV": {"HSE06": 14222.386}, "of_which_Kumagai_Oba_correction_eV": 0.123, "nearest_atoms": ["C 0.92 -0.06 -0.55", "Ca -1.17 -0.77 0.67", "O 1.08 -1.13 0.14", "O 0.67 -0.19 -1.83", "Hf 2.08 1.97 0.18", "O -2.15 -2.33 1.85", "O -2.65 0.53 1.69", "O -1.65 -2.24 -0.94", "O -0.08 0.09 2.44", "Hf -0.61 1.65 -2.05", "O 3.12 0.34 -1.05", "O -2.01 0.48 -1.07", "O 1.20 2.49 -1.69", "O 0.75 3.31 0.88", "Hf 2.57 -1.20 -2.47", "O 2.66 0.50 1.59", "O -1.55 3.04 -0.84"], "next_state_found": {"method": "HSE06", "higher_by_eV": {"HSE06": 0.11}, "net_spin_μB": 0, "structure": "One C lies between the sites, with 2 O at 1.26 to 1.29 Å, 1 Hf at 2.22 Å and 1 Ca at 2.74 Å. One Ca lies on a 7-fold site of Hf, with 6 O at 2.19 to 2.37 Å and 1 C at 2.74 Å. A 3-fold site of O is empty, 1.38 Å from the C and 2.22 Å from the Ca. Those two atoms are 2.74 Å apart. Of the host's other atoms, these have drawn apart: Hf–O from 2.14 to 3.14 Å."}}, {"method": "HSE06", "charge": 1, "stable_for_fermi_levels_eV": [3.02, 3.43], "net_spin_μB": 1, "structure": "One O lies between the sites, with 1 C at 1.34 Å, 1 Hf at 2.11 Å, 1 Ca at 2.31 Å and 3 O at 2.33 to 2.62 Å. One C lies between the sites, with 2 O at 1.34 to 1.43 Å, 2 Hf at 2.28 to 2.51 Å and 1 Ca at 2.68 Å. One Ca lies on a 7-fold site of Hf, with 6 O at 2.17 to 2.34 Å and 1 C at 2.68 Å. A 3-fold site of O is empty, 2.03 Å from the O, 1.09 Å from the C and 2.21 Å from the Ca. A 3-fold site of O is empty, 1.04 Å from the O, 2.33 Å from the C and 2.15 Å from the Ca. The two empty sites are 2.79 Å apart. Its largest moments, in μB, are 0.52 on C, 0.14 on O and 0.10 on Hf.", "energy_eV": {"HSE06": 14225.404}, "of_which_Kumagai_Oba_correction_eV": -0.045, "nearest_atoms": ["O 0.38 -0.70 -0.32", "C 0.37 -0.49 1.00", "Ca -0.91 1.20 -0.63", "O 0.56 -1.68 1.78", "Hf 2.17 -1.57 -1.01", "Hf 1.71 1.55 1.55", "O 1.01 2.14 -0.26", "O -1.62 2.64 -2.14", "Hf -1.58 -1.10 2.02", "O -2.07 2.72 0.62", "Hf -0.52 -1.16 -3.34", "O -1.93 -0.06 -2.31", "O -2.53 -0.07 0.49", "O 1.25 -2.06 -2.84", "O 2.82 -0.06 0.37", "O 1.00 -3.22 -0.45", "O -0.55 -0.36 3.73", "O 0.68 0.42 -3.85", "O 0.36 2.88 2.29", "O 2.29 0.08 2.99", "O -1.48 -2.64 -2.03", "O 3.09 0.01 -2.23"], "next_state_found": {"method": "HSE06", "higher_by_eV": {"HSE06": 0.17}, "net_spin_μB": 1, "structure": "One C lies between the sites, with 2 O at 1.36 to 1.44 Å, 1 Hf at 2.23 Å and 1 Ca at 2.57 Å. One Ca lies on a 7-fold site of Hf, with 6 O at 2.19 to 2.36 Å and 1 C at 2.57 Å. A 3-fold site of O is empty, 1.16 Å from the C and 2.12 Å from the Ca. Those two atoms are 2.57 Å apart. Its largest moments, in μB, are 0.60 on C and 0.13 on O."}}, {"method": "HSE06", "charge": 0, "stable_for_fermi_levels_eV": [3.43, 3.45], "net_spin_μB": 2, "structure": "One C lies between the sites, with 1 O at 1.32 Å, 3 Hf at 2.34 to 2.75 Å and 1 Ca at 2.42 Å. One Ca lies on a 7-fold site of Hf, with 6 O at 2.15 to 2.36 Å and 1 C at 2.42 Å. A 3-fold site of O is empty, 1.10 Å from the C and 2.32 Å from the Ca. Those two atoms are 2.42 Å apart. Of the host's other atoms, these have drawn apart: Hf–O from 2.14 to 2.80 Å. Its largest moments, in μB, are 1.23 on C and 0.28 on O.", "energy_eV": {"HSE06": 14228.832}, "of_which_Kumagai_Oba_correction_eV": 0, "nearest_atoms": ["C 0.56 -0.79 0.19", "Ca -0.71 0.83 -1.08", "O 0.63 -0.96 -1.11", "Hf -1.10 -1.62 1.61", "Hf 1.97 1.08 1.12", "O -1.38 2.24 -2.57", "O 1.24 1.75 -0.65", "O -1.81 2.27 0.23", "O -1.70 -0.50 -2.72", "O -2.22 -0.56 0.08", "O -0.18 -0.73 3.27", "O 3.10 -0.52 -0.05", "O 0.61 -2.78 1.98", "O 0.62 2.40 1.91", "Hf 2.43 -2.05 -1.38", "O 2.54 -0.43 2.54", "O 1.18 -3.55 -0.73"], "next_state_found": {"method": "HSE06", "higher_by_eV": {"HSE06": 0.12}, "net_spin_μB": 0, "structure": "One O lies between the sites, with 1 C at 1.31 Å, 1 Hf at 2.14 Å, 1 Ca at 2.33 Å and 2 O at 2.59 to 2.63 Å. One C lies 0.81 Å from a 3-fold site of O, with 1 O at 1.31 Å, 2 Hf at 2.26 to 2.32 Å and 1 Ca at 2.49 Å. One Ca lies on a 7-fold site of Hf, with 6 O at 2.15 to 2.36 Å and 1 C at 2.49 Å. A 3-fold site of O is empty, 1.03 Å from the O, 2.25 Å from the C and 2.22 Å from the Ca."}}, {"method": "HSE06", "charge": -1, "stable_for_fermi_levels_eV": [3.45, 3.75], "net_spin_μB": 1, "structure": "One Ca lies on a 7-fold site of Hf, with 6 O at 2.19 to 2.40 Å. One C lies 0.89 Å from a 3-fold site of O, with 1 O at 1.46 Å and 2 Hf at 2.14 to 2.22 Å. Those two atoms are 2.94 Å apart. Its largest moments, in μB, are 0.71 on C.", "energy_eV": {"HSE06": 14232.277}, "of_which_Kumagai_Oba_correction_eV": 0.222, "nearest_atoms": ["Ca -0.36 0.33 -1.38", "C 0.36 -0.33 1.38", "O 0.20 -0.90 2.72", "Hf -0.96 -2.00 1.16", "O 1.53 1.37 -0.98", "O 0.84 -1.36 -2.10", "Hf 2.20 0.78 0.84", "O -1.07 1.84 -2.91", "O -1.52 1.93 -0.15", "O -2.02 -0.94 -0.34", "O -1.56 -0.83 -3.11", "O 2.88 -0.77 2.20", "O 0.90 -2.99 1.48", "O 1.00 2.34 1.47", "O -2.36 -0.78 2.27", "Hf -1.25 0.34 3.82"], "next_state_found": {"method": "HSE06", "higher_by_eV": {"HSE06": 0.17}, "net_spin_μB": 1, "structure": "One C lies between the sites, with 1 O at 1.40 Å, 2 Hf at 2.25 to 2.29 Å and 1 Ca at 2.43 Å. One Ca lies on a 7-fold site of Hf, with 6 O at 2.19 to 2.40 Å and 1 C at 2.43 Å. A 3-fold site of O is empty, 1.55 Å from the C and 2.16 Å from the Ca. Those two atoms are 2.43 Å apart. Its largest moments, in μB, are 0.62 on C."}}, {"method": "HSE06", "charge": -2, "stable_for_fermi_levels_eV": null, "net_spin_μB": 0, "structure": "One Ca lies on a 7-fold site of Hf, with 6 O at 2.18 to 2.37 Å. One C lies between the sites, with 1 O at 1.57 Å and 3 Hf at 2.16 to 2.36 Å. A 3-fold site of O is empty, 2.20 Å from the Ca and 1.28 Å from the C. Those two atoms are 3.25 Å apart.", "energy_eV": {"HSE06": 14236.046}, "of_which_Kumagai_Oba_correction_eV": 0.597}, {"method": "HSE06", "charge": -3, "stable_for_fermi_levels_eV": [3.75, 4.08], "net_spin_μB": 1, "structure": "One C lies on a 4-fold site of O, with 3 Hf at 2.12 to 2.16 Å, 1 Ca at 2.41 Å and 2 O at 2.67 to 2.74 Å. One Ca lies on a 7-fold site of Hf, with 6 O at 2.20 to 2.39 Å and 1 C at 2.41 Å. Those two atoms are 2.41 Å apart. Its largest moments, in μB, are 0.72 on C.", "energy_eV": {"HSE06": 14239.781}, "of_which_Kumagai_Oba_correction_eV": 1.232, "nearest_atoms": ["C 0.63 -0.58 0.85", "Ca -0.63 0.58 -0.85", "Hf 1.14 1.00 2.17", "Hf 1.54 -2.02 -0.46", "Hf -1.06 -1.61 1.72", "O -2.51 1.66 -1.21", "O -1.88 -1.08 -0.11", "O 0.08 2.16 0.65", "O -1.42 -0.16 -2.91", "O 0.57 2.17 -2.11", "O 1.05 -0.67 -1.99", "O 0.05 -0.59 3.46", "O 0.00 -3.29 0.55", "O 2.91 -0.12 2.48", "O 2.36 -2.77 1.44"], "next_state_found": {"method": "HSE06", "higher_by_eV": {"HSE06": 0.22}, "net_spin_μB": 1, "structure": "One C lies on a 4-fold site of O, with 3 Hf at 2.11 to 2.16 Å, 1 Ca at 2.29 Å and 3 O at 2.44 to 2.72 Å. One Ca lies on a 7-fold site of Hf, with 6 O at 2.20 to 2.46 Å and 1 C at 2.29 Å. Those two atoms are 2.29 Å apart. Its largest moments, in μB, are 0.69 on C."}}, {"method": "HSE06", "charge": -4, "stable_for_fermi_levels_eV": [4.08, 5.69], "net_spin_μB": 0, "structure": "One C lies on a 4-fold site of O, with 3 Hf at 2.03 to 2.09 Å, 1 Ca at 2.32 Å and 1 O at 2.61 Å. One Ca lies on a 7-fold site of Hf, with 6 O at 2.21 to 2.41 Å and 1 C at 2.32 Å. Those two atoms are 2.32 Å apart.", "energy_eV": {"HSE06": 14243.864}, "of_which_Kumagai_Oba_correction_eV": 1.988, "nearest_atoms": ["C -0.57 0.80 0.61", "Ca 0.57 -0.80 -0.61", "Hf 0.09 2.13 1.99", "Hf -2.00 -0.35 1.52", "Hf -1.60 1.71 -0.97", "O 2.50 0.23 -0.29", "O 1.77 -2.51 -1.35", "O -0.14 0.71 -2.19", "O 1.41 -1.60 1.42", "O -1.12 -2.10 0.50", "O -0.65 -1.98 -2.32", "O -2.97 0.30 -0.30", "O -1.05 3.40 0.35", "O -0.96 0.65 3.33"], "next_state_found": {"method": "HSE06", "higher_by_eV": {"HSE06": 0.11}, "net_spin_μB": 0, "structure": "One C lies on a 4-fold site of O, with 3 Hf at 2.03 to 2.07 Å, 1 Ca at 2.28 Å and 1 O at 2.58 Å. One Ca lies on a 7-fold site of Hf, with 6 O at 2.21 to 2.48 Å and 1 C at 2.28 Å. Those two atoms are 2.28 Å apart."}}], "search": {"charges_tried": [-6, -5, -4, -3, -2, -1, 0, 1, 2, 3, 4, 5, 6], "r2SCAN_relaxations_in_the_small_cell": 768, "r2SCAN_relaxations_in_the_main_cell": 83, "HSE06_relaxations": 44}, "host_crystal": {"lattice": "relaxed in r²SCAN", "primitive_cell_Å": ["5.1140 0.0000 -0.0063", "0.0000 5.1815 0.0000", "-0.8642 0.0000 5.2243"], "atoms_Å": ["Hf 0.8923 0.2168 1.5230", "Hf 3.3574 4.9648 3.6950", "Hf 3.7896 2.8075 1.0828", "Hf 0.4602 2.3740 4.1351", "O -0.1845 3.8465 2.7241", "O 4.4343 1.3350 2.4938", "O 4.0022 1.2557 5.1060", "O 0.2476 3.9258 0.1120", "O 1.6318 0.8613 3.4243", "O 2.6180 4.3202 1.7937", "O 2.1859 3.4521 4.4058", "O 2.0639 1.7294 0.8121"], "static_permittivity_in_r2SCAN_xx_yy_zz": [19.8, 18.3, 15.0], "supercells": {"small": {"atoms": 96, "nearest_image_Å": 10.6}, "main": {"atoms": 144, "nearest_image_Å": 12.4, "matrix": [[-1, 2, -1], [1, 2, 1], [2, -1, -1]], "k_point": [0.23, -0.23, -0.208]}, "large": {"atoms": 288, "nearest_image_Å": 15.9}}}, "notes_on_the_results": {"notes_with_values_in_HSE06_unless_they_name_another_method": ["C_O–Ca_Hf(+4) has more of the host's atoms off their sites than at -4, so its further carriers may be held by the rearranged host as much as by the defect.", "C_O–Ca_Hf(+1) has more of the host's atoms off their sites than at -4, so its further carriers may be held by the rearranged host as much as by the defect.", "C_O(+6) has more of the host's atoms off their sites than at -2, so its further carriers may be held by the rearranged host as much as by the defect.", "C_O(+6) has a charge correction of 3.3 eV, so its energy is less sure.", "C_O(+6) fits a point charge poorly, so its correction may be off by 0.2 eV, by a rough estimate.", "C_O(+2) has another spin within 0.1 eV, so its spin is undecided.", "Ca_Hf(0) has more of the host's atoms off their sites than at -2, so its further carriers may be held by the rearranged host as much as by the defect.", "Ca_Hf(+1) has a state in which atoms of the host have joined or left their sites to take the further holes, which isn't counted. It would lie under the less positive charges for a Fermi level below 0.74 eV.", "Ca_Hf(+2) has a state in which atoms of the host have joined or left their sites to take the further holes, which isn't counted. It would lie under the less positive charges for a Fermi level below 0.63 eV.", "In HSE06 the host traps a hole by itself, 0.10 eV from the band's edge, so a further one that a defect holds no more than 0.05 eV deeper isn't counted."]}, "run_times": ["search of many r²SCAN relaxations, four at a time, in the small cell, 17 runs (96 atoms): 1,802 to 4,350 s each on 16 vCPUs (AMD EPYC).", "r²SCAN relaxation, in the main cell, 92 runs: 65 to 624 s each on 8 vCPUs (AMD EPYC, Intel Xeon).", "HSE06 band edges, in the primitive cell (12 atoms): 17 s on 32 vCPUs (AMD EPYC).", "r²SCAN band edges, in the primitive cell, 2 runs (12 atoms): 8 to 42 s each on 32 vCPUs (AMD EPYC).", "HSE06 relaxation, in the main cell, 45 runs: 7 to 32 s each on one H100.", "r²SCAN relaxation, in the large cell: 94 s on 32 vCPUs (AMD EPYC).", "r²SCAN relaxation, in the large cell, 8 runs: 7 to 14 s each on one H100.", "PBE0 relaxation, in the main cell, 9 runs: 6 to 13 s each on one H100.", "PBE0 band edges, in the primitive cell (12 atoms): 15 s on 32 vCPUs (AMD EPYC)."]}